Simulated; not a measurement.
{"property": "XPS core-level shifts at a defect", "host": "anatase TiO₂", "formula": "TiO2", "space_group": "I4_1/amd", "defect": "a vacancy of Ti next to an interstitial H", "symbol": "v_Ti–H_i(-3)", "charge": -3, "series": ["Core-level shifts of the host's atoms around an interstitial guest next to a vacancy of Ti in anatase TiO₂"], "method": "Every value is calculated by DFT, and not measured, in the plane-wave PAW program VASP 6.6.1. The cell has 162 sites, on a lattice from r²SCAN in our DFT code, with one mean-value k-point, a cutoff of 410 eV and the PAW files H, O and Ti_sv. The start is the lowest state of this charge in an earlier search of many sites, shapes and spins, in r²SCAN and HSE06. Its relaxation is in the meta-GGA r²SCAN, as a closed shell. That state's bonds, charges and core levels are used to choose at most three atoms, within 5.5 Å of the defect. On that structure, r²SCAN, the screened hybrid HSE06 and the GGA PBEsol give each one's binding energy as the difference of two total energies (ΔSCF), without and with a whole core hole. Its electron leaves the cell, the valence electrons relax, and the atoms and the other core electrons are held. The hole has no spin, and there is no spin–orbit coupling. Such an energy holds a constant of the PAW file, so only its shift is given, from a reference in the same supercell. Our own code aligns each cell with the perfect one by its far atoms' core levels, and takes out the potential of a charged defect's images, as Kumagai and Oba's point charges (Phys. Rev. B 89, 195205) in the crystal's calculated static permittivity. Bader charges are from critic2, with the smooth valence density summed in the whole density's basins, so they can differ from all-electron ones. The warm-ups start from neutral atoms' density, which in a charged cell draws a harmless warning from VASP's mixer (BRMIX).", "definitions": "A positive shift is to a higher binding energy. It's that between two peaks of one sample, with one Fermi level, in the limit of few defects. A defect that moves the Fermi level also moves all the peaks together, which isn't counted. A charged defect's own potential is counted, with no screening by free carriers or by a nearby defect of the other sign. The initial-state part is from the Kohn–Sham core level in the ground state, and the screening part is the rest, which is negative where the electrons screen the hole better than at the reference. The final state is the one that an SCF with a closed shell reached, and there are no satellites, widths or intensities. Few atoms lie beside a dilute defect, so a shift doesn't show that its peak could be seen. A small v is a vacancy.", "lab_check": "This method missed its lab check, whose mark was a mean miss of 25%. On 36 shifts of a host's atom with one or two known bonds changed, r²SCAN's mean miss was 0.63 eV, or 56% of the measured shifts' mean size (59% in HSE06 and 52% in PBEsol). Of the 34 that were measured at 0.3 eV or more, it gave 33 the right sign and 1 almost no shift, but it gave the smaller shift of Si–H in silicon the wrong sign. All are lines of O, C, Si, Ge or As, so no metal's line was checked, and none was measured at a lone defect in a bulk crystal. They are of the same bond at a surface, at an interface or in a film, where its strain, screening and charge differ. Our shift was too large in 13 of the 14 where our defect was charged (mostly O–H), and too small in 15 of the 22 where it was neutral. On 6 shifts between two forms of a guest, mostly in heavily doped or implanted samples, r²SCAN's mean miss was 2.55 eV (89%), with every sign right. Most of that miss is from two shifts in SiO₂ between forms of opposite charge, which it made about 2.5 times too large.", "known_error": "In our tests in r²SCAN, a cell about twice as large moved 35 shifts at 16 charged defects by a mean 0.02 eV (1.5% of their mean size) and at most 0.08, and 12 shifts at 6 neutral ones by a mean 0.04 eV (6%) and at most 0.15, at a deep defect in silicon. A cutoff of 600 eV with harder PAW files for the light elements moved 20 shifts by a mean 0.01 eV (0.7%). Like atoms' core levels in the perfect cells differ by up to 0.04 eV, and mostly by under 0.01, so a shift of under 0.1 eV means little. Searching 61 defects again, with three times the random moves, found a lower state at 7 of their 183 stable charges (4%).", "notes": ["H has no core level."], "lines": [{"line": "O 1s", "atom": "O2", "which": "an O that is bonded to H, and is on or near a site of its own, 1.0 Å from the nearest part of the defect", "neighbours_in_r²SCAN": "1 H at 0.99 Å and 2 Ti at 1.97 Å", "Bader_charge_in_r²SCAN_e": -1.27, "against": "the line of O in the perfect crystal", "shift_eV": {"r²SCAN": 0.71, "HSE06": 0.67, "PBEsol": 0.64}, "agreement_between_methods": "The three methods agree on the sign. They span 0.07 eV, or 10% of their mean size.", "parts_in_r²SCAN_eV": {"initial_state": -0.04, "screening": 0.75}, "alignment_and_images_included_in_r²SCAN_eV": -0.28, "reference_sites_in_r²SCAN": [{"neighbours": "3 Ti at 1.93 to 1.99 Å", "Bader_charge_e": -1.16}]}, {"line": "Ti 2p", "atom": "Ti12", "which": "of the Ti at and around the defect, the one with the largest initial-state shift, which is on or near a site of its own, 2.9 Å from the nearest part of the defect", "neighbours_in_r²SCAN": "6 O at 1.81 to 2.17 Å", "Bader_charge_in_r²SCAN_e": 2.3, "against": "the line of Ti in the perfect crystal", "shift_eV": {"r²SCAN": -0.68, "HSE06": -0.78, "PBEsol": -0.61}, "agreement_between_methods": "The three methods agree on the sign. They span 0.17 eV, or 25% of their mean size.", "parts_in_r²SCAN_eV": {"initial_state": -0.81, "screening": 0.13}, "alignment_and_images_included_in_r²SCAN_eV": -0.27, "reference_sites_in_r²SCAN": [{"neighbours": "6 O at 1.93 to 1.99 Å", "Bader_charge_e": 2.33}]}, {"line": "O 1s", "atom": "O7", "which": "of the O at and around the defect, the one with the largest initial-state shift, which is on or near a site of its own, 2.3 Å from the nearest part of the defect", "neighbours_in_r²SCAN": "2 Ti at 1.79 to 1.81 Å", "Bader_charge_in_r²SCAN_e": -1.06, "against": "the line of O in the perfect crystal", "shift_eV": {"r²SCAN": -0.76, "HSE06": -0.87, "PBEsol": -0.69}, "agreement_between_methods": "The three methods agree on the sign. They span 0.18 eV, or 23% of their mean size.", "parts_in_r²SCAN_eV": {"initial_state": -0.72, "screening": -0.04}, "alignment_and_images_included_in_r²SCAN_eV": -0.28, "reference_sites_in_r²SCAN": [{"neighbours": "3 Ti at 1.93 to 1.99 Å", "Bader_charge_e": -1.16}]}], "structure_in_r²SCAN": {"shape": "One H lies between the sites, with 1 O at 0.99 Å. A 6-fold site of Ti is empty, 1.32 Å from the H.", "largest_force_eV_per_Å": 0.03, "triplet_above_the_closed_shell_at_this_structure_and_k_point_eV": 2.85, "nearest_and_most_shifted_atoms": {"columns": "atom, x, y and z (Å from the defect's middle), Bader charge (e), and initial-state shift (eV; O 1s and Ti 2p) from its own site in the perfect crystal, or for one of the defect's own atoms from its reference", "rows": ["H1 -0.313 0.581 0.003 +0.70 –", "O2 0.182 1.319 0.440 -1.27 -0.04", "O3 -1.601 -0.457 -0.462 -1.08 -0.49", "O4 0.300 -2.531 0.439 -1.01 -0.51", "O5 2.264 -0.567 -0.448 -1.02 -0.54", "O6 0.297 -0.561 2.305 -1.04 -0.61", "O7 0.311 -0.561 -2.331 -1.06 -0.72", "Ti8 0.317 1.205 2.402 +2.31 -0.57", "Ti9 0.295 3.241 0.008 +2.32 -0.18", "Ti10 -1.481 -0.582 -2.320 +2.30 -0.75", "Ti11 0.312 -2.393 2.259 +2.30 -0.71", "Ti12 2.118 -0.585 -2.273 +2.30 -0.81", "O13 -1.592 3.223 -0.420 -1.18 -0.14", "O14 -1.585 1.372 2.822 -1.17 -0.19", "O15 -1.625 1.314 -2.818 -1.17 -0.21", "Ti16 -3.390 -0.563 -0.048 +2.29 -0.45", "Ti17 4.034 -0.583 -0.049 +2.28 -0.58", "Ti18 0.316 -4.304 0.041 +2.29 -0.56"]}, "primitive_cell_Å": ["-3.7775 0.0000 0.0000", "0.0000 -3.7775 0.0000", "1.8888 1.8888 4.7904"], "supercell_matrix": [[2, -1, 2], [1, -2, -2], [4, 1, 1]], "nearest_image_Å": 12.8}, "run_times": ["r²SCAN relaxation in VASP, with core levels and a triplet's single point (162 atoms): 2,115 s on 16 vCPUs (AMD EPYC).", "r²SCAN relaxation of the perfect cell in VASP, with core levels and Bader charges (162 atoms): 393 s on 16 vCPUs (AMD EPYC).", "r²SCAN single point in VASP, and its Bader charges in critic2, 2 runs (162 atoms): 230 to 346 s each on 16 vCPUs (AMD EPYC).", "r²SCAN single points without a core hole and with each, in VASP, from a semilocal warm-up, 3 runs (162 atoms): 614 to 2,692 s each on 16 vCPUs (AMD EPYC, Intel Xeon).", "HSE06 single point without a core hole, in VASP, from a semilocal warm-up, 2 runs (162 atoms): 1,443 to 2,982 s each on 16 vCPUs (AMD EPYC, Intel Xeon).", "HSE06 single point with a core hole, in VASP, from a semilocal warm-up, 5 runs (162 atoms): 1,610 to 3,602 s each on 16 vCPUs (AMD EPYC, Intel Xeon).", "PBEsol single points without a core hole and with each, in VASP, from a semilocal warm-up, 3 runs (162 atoms): 368 to 1,547 s each on 16 vCPUs (AMD EPYC).", "PBEsol single point without a core hole, in VASP, from a semilocal warm-up (162 atoms): 159 s on 16 vCPUs (AMD EPYC)."]}